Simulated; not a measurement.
{"formula": "VRu", "space_group": "Pm-3m", "property": "surface energy and work function", "of": {"face": "(1 1 1)", "termination": "half a plane of Ru, with V at 0.86 Å beneath it as cut"}, "method": {"name": "r²SCAN on a slab", "program": "dft"}, "notes": ["The cut leaves half of one plane on each side, and a face that ends in a whole plane can have very different values.", "The cut breaks 38.6 V–Ru (2.60 Å), 19.3 Ru–Ru (3.00 Å) and 19.3 V–V (3.00 Å) bonds per nm², for the two new faces together.", "The slab is bare and stoichiometric. A learned potential (PET-OMat) chose its cut and starting positions, from which r²SCAN relaxed it.", "The remaining notes are on the crystal's structure and ground state.", "A real form can lie above another if it is made at high pressure or temperature. DFT can also misrank two forms, as r²SCAN puts rutile above anatase, and hcp Co above bcc.", "r²SCAN can give a metal moments that are too large, or that the real one lacks, and can choose the wrong order."], "caution": "Some of these results are doubtful; see the notes after them.", "values": {"surface_energy_J_per_m2": null, "work_function_eV": null}, "structure": {"cell": {"a": 2.997}, "sites": [["V", "1a", 0, 0, 0], ["Ru", "1b", 0.5, 0.5, 0.5]], "relaxed_in": "r²SCAN", "starting_structure": "a calculated one from the Materials Project", "slab": {"atoms": 28, "thickness_A": 12.1, "surface_cell": {"a": 4.24, "b": 7.34, "gamma": 90.0}}}, "ground_state": {"method": "r²SCAN", "program": "dft", "energy_above_hull_meV_per_atom": 16, "magnetic_order": "ferromagnetic"}, "notes_on_the_results": {"notes": ["The slab, or the cell that it's set against, may not have kept the crystal's state of spins and orbitals. So its figures are unreliable, and none is given as a value.", "The remaining notes are on the crystal's structure and ground state.", "Another structure of this formula, one from OQMD in space group Pmma, lies 6 meV per atom below the crystal."], "on_the_method": {"known_error": "None applies, since it gives no value."}}, "run_times": {"this_property": ["The learned potential PET-OMat, screening and relaxations of candidate slabs, 3 runs (at most 96 atoms): from 24 s (1 face) to 34 s (7 faces) on 16 vCPUs (AMD EPYC), summing to 82 s.", "r²SCAN relaxation in a fixed cell, 5 runs (spin-polarised, cell with vacuum): from 64 s (14 atoms, 81 k-points, 5 steps) to 13 min (28 atoms, 45 k-points, 7 steps) on 16 vCPUs, summing to 24 min.", "r²SCAN single point, 5 runs (spin-polarised, cell with vacuum): from 53 s (14 atoms, 169 k-points) to 8.2 min (28 atoms, 104 k-points) on 16 vCPUs (AMD EPYC), summing to 13 min.", "r²SCAN single point, 5 runs (spin-polarised): from 15 s (2 atoms, 7,942 k-points) to 2.2 min (4 atoms, 3,952 k-points) on 4 vCPUs (AMD EPYC), summing to 4.2 min.", "Together these used 11 vCPU-hours.", "These runs were for 5 cuts of its faces together."]}}